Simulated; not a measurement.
{"formula": "Ga3PTe3", "space_group": "Cm", "property": "orbital make-up of the electronic states", "method": {"name": "r²SCAN+rVV10, with Löwdin's projections of the states", "program": "our DFT code", "known_error": "In our tests on 61 crystals, our DFT code and VASP agreed within 0.05 eV on a centre and 1 point on a share nine times in ten, but another choice of orbitals often changes a share by 10 to 60% of itself, and typically moves a centre by 0.1 eV, or by 0.3 for an early metal's d and 0.7 for a metal's p."}, "notes": ["Our DFT code projects the states on free atoms' orbitals, made orthogonal by Löwdin's method, and our own script averages over energy, so counts and shares are approximate.", "A shell's centre is the mean energy of the middle 80% of its filled states, over all its element's atoms, and its marks are the means around their 10% and 90% points. Its count includes its share of the bonds, so a formally empty shell has one too.", "Energies are from the valence-band top, and states are counted down to −17 eV. A shell may have gaps between its marks, so its centre is a mean and needn't be a level. Weight in a distant band can pull a mark far out, and the centre too.", "The shares of the highest filled and the lowest empty state are means over any states that are degenerate with them. Those within 0.3 eV can differ, since a flatter band nearby can outweigh that state.", "The rest of the states lies in shells that aren't named, such as most elements' outer s, or in no orbital, as between the atoms.", "These states are calculated without spin–orbit coupling, which would split Te 5p, and could mix or swap the make-up of the band edges."], "caution": "The crystal's structure or ground state is in some doubt; see the notes after the results.", "structure": {"cell": {"a": 13.499, "b": 4.046, "c": 7.1, "beta": 99.13}, "sites": [["Ga", "2a", 0, 0, 0], ["Ga", "2a", 0.2455, 0, 0.7589], ["Ga", "2a", 0.4991, 0, 0.5454], ["P", "2a", 0.0657, 0, 0.7087], ["Te", "2a", 0.3092, 0, 0.4418], ["Te", "2a", 0.5778, 0, 0.2153], ["Te", "2a", 0.8051, 0, 0.9905]], "relaxed_in": "r²SCAN+rVV10", "starting_structure": "a calculated one, made by putting other elements into a structure from the Materials Project or the Crystallography Open Database and relaxing it with the learned potential PET-OMat"}, "values": {"filled_shells": {"Ga 4s": {"electrons_per_atom": 1.1, "centre_eV": -7.95, "lower_mark_eV": -12.7, "upper_mark_eV": -4.6}, "Ga 4p": {"electrons_per_atom": 1.9, "centre_eV": null, "lower_mark_eV": null, "upper_mark_eV": -2.3}, "P 3p": {"electrons_per_atom": 3.7, "centre_eV": -4.34, "lower_mark_eV": -7.5, "upper_mark_eV": -2.2}, "Te 5s": {"electrons_per_atom": 1.7, "centre_eV": -11.67, "lower_mark_eV": -13.1, "upper_mark_eV": -6.4}, "Te 5p": {"electrons_per_atom": 4.2, "centre_eV": -3.3, "lower_mark_eV": -6.5, "upper_mark_eV": -1.2}}, "shares_within_0.3_eV_of_the_valence_band_top_percent": {"Te 5p": 90, "P 3p": 4, "Ga 4p": 4, "the rest": 2}, "shares_within_0.3_eV_of_the_conduction_band_bottom_percent": {"Ga 4s": 36, "Te 5p": 22, "Ga 4p": 13, "P 3p": 9, "Te 5s": 5, "the rest": 14}, "shares_of_the_highest_filled_state_percent": {"Te 5p": 93, "P 3p": 4, "Ga 4p": 1, "the rest": 1}, "shares_of_the_lowest_empty_state_percent": {"Ga 4s": 45, "Ga 4p": 12, "Te 5p": 11, "Te 5s": 8, "P 3p": 5, "the rest": 21}}, "ground_state": {"method": "r²SCAN+rVV10", "program": "our DFT code", "energy_above_hull_meV_per_atom": 43, "magnetic_order": "none"}, "notes_on_the_results": {"notes": ["Part of Ga 4p lies far down, among the s bands, which pull its lower mark down to −12.2 eV, and can pull its centre too, which comes out at −5.60 eV, so neither is given as a value.", "The remaining notes are on the crystal's structure and ground state.", "Another structure of this formula, one built by analogy in space group Pmn2_1, lies 9 meV per atom below the crystal.", "In r²SCAN+rVV10, a gap as narrow as this crystal's is often half the real one, or less."]}, "run_times": {"this_property": ["Our DFT code, r²SCAN+rVV10 single point with density of states (7 atoms, 405 k-points, 1,568-point k-mesh for the density of states): 52 s on 16 vCPUs (AMD EPYC)."]}}